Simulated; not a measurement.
{"formula": "ZnGeAsP", "space_group": "R3m", "property": "surface energy and work function", "of": {"face": "(1 0 -1 1)", "terminations": ["half a plane of Zn, with As at 0.45 Å beneath it as cut", "half a plane of Zn, with P at 1.20 Å beneath it as cut"]}, "method": {"name": "r²SCAN on a slab", "program": "dft", "known_error": "In our r²SCAN tests, work functions were 0.2 eV too low on average and up to 0.7 (37 faces of 16 crystals), and five elements' mean surface energies within 21% of measurement; compounds' are untested."}, "notes": ["The surface stress is rough: in our test on one face of a metal, it went from 0.8 to 1.9 N/m with the mesh and the thickness.", "The cut leaves half of one plane on each side, and a face that ends in a whole plane can have very different values.", "The cut breaks 5.9 Zn–P (2.32 Å), 3.9 Ge–As (2.50 Å) and 2.0 Zn–As (2.57 Å) bonds per nm², for the two new faces together.", "The slab's two sides differ, so its energy and stress are their means, and any pair of numbers is in the order of the terminations.", "The slab is bare and stoichiometric. A learned potential (PET-OMat) chose its cut and starting positions, from which r²SCAN relaxed it, with its middle held. A reconstruction may have been missed, and no other thickness was tried."], "caution": "The crystal's structure or ground state is in some doubt; see the notes after the results.", "values": {"mean_surface_energy_J_per_m2": 0.97, "work_function_eV": [4.86, 5.0], "mean_tensile_surface_stress_averaged_over_directions_N_per_m": 0.9, "outer_atoms_move_out_from_slab_middle_A": [{"Zn": -0.77}, {"Zn": -0.92}]}, "structure": {"cell": {"a": 3.927, "c": 19.224}, "sites": [["Zn", "3a", 0, 0, 0], ["Ge", "3a", 0, 0, 0.4774], ["As", "3a", 0, 0, 0.8661], ["P", "3a", 0, 0, 0.3593]], "relaxed_in": "r²SCAN", "starting_structure": "a calculated one from the Alexandria database", "slab": {"atoms": 40, "thickness_A": 16.7, "surface_cell": {"a": 6.8, "b": 7.85, "gamma": 73.2}}}, "ground_state": {"method": "r²SCAN", "program": "dft", "energy_above_hull_meV_per_atom": 48, "magnetic_order": "none"}, "notes_on_the_results": {"notes": ["Another cut of this face gives 0.92 J/m², as the mean of its two sides.", "Another cut of this face gives 1.02 J/m², as the mean of its two sides.", "The remaining notes are on the crystal's structure and ground state.", "Another structure of this formula, one from the Materials Project in space group I2_12_12_1, lies 41 meV per atom below the crystal.", "The ground state's bands, in r²SCAN, touch or overlap only slightly, and that functional can close a real gap."]}, "run_times": {"this_property": ["The learned potential PET-OMat, first guess at the structure, which DFT may not use (4 atoms): 8 s on 4 vCPUs (AMD EPYC).", "The learned potential PET-OMat, screening and relaxations of candidate slabs, 3 runs (at most 112 atoms): from 53 s (1 face) to 2.4 min (12 faces) on 16 vCPUs (AMD EPYC), summing to 4.6 min.", "r²SCAN relaxation in a fixed cell (8 atoms, 100 k-points, cell with vacuum, 5 steps): 15 s on 4 vCPUs (AMD EPYC).", "r²SCAN relaxation in a fixed cell, 4 runs (cell with vacuum): from 36 s (20 atoms, 60 k-points, 5 steps) to 2.1 min (40 atoms, 30 k-points, 8 steps) on 16 vCPUs, summing to 6.8 min.", "r²SCAN single point, 3 runs: from 11 s (8 atoms, 196 k-points, cell with vacuum) to 57 s (4 atoms, 2,352 k-points) on 4 vCPUs (AMD EPYC), summing to 94 s.", "r²SCAN single point, 5 runs: from 33 s (8 atoms, 1,120 k-points) to 1.9 min (40 atoms, 56 k-points, cell with vacuum) on 16 vCPUs, summing to 5.9 min.", "Together these used 4.7 vCPU-hours.", "These runs were for 5 cuts of its faces together."]}}